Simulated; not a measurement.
{"formula": "CuC10N4H4S4Cl2", "space_group": "P-1", "property": "lattice thermal conductivity", "of": {"temperature_K": 300}, "method": {"name": "the phonons' Boltzmann equation with three-phonon, four-phonon and isotope scattering but none by spins, and wave-like tunnelling between branches, on forces from r²SCAN+rVV10", "program": "The DFT code, phono3py 4.13 and FourPhonon 1.3, with our own scripts for the force constants", "known_error": "Our test against measurement left out runs that failed such a check."}, "notes": ["The forces are those of the antiferromagnetic state that was calculated, at 0 K. Heat that the spins carry is left out, and so is their scattering of phonons. That scattering would lower the lattice's part, above all where the spins are disordered. In our test at 300 K, MnF₂, MnO and MnTe, and NiO and Fe₂O₃ with a U, came out at 0.7 to 1.4 times their measured conductivities, but Cr₂O₃ at 3.4 times.", "An element's sites are numbered in the order in which the structure lists them.", "Wavevectors q are in the reciprocal axes of the conventional cell.", "The remaining notes are on the crystal's structure and ground state.", "r²SCAN binds monovalent Cu in halides too weakly against divalent Cu and the metal, by 0.3 to 0.5 eV for each Cu atom in our tests against measurement. So it makes the real CuCl, CuBr and CuI unstable, and halides with less Cu too stable.", "Without a U, the gap in r²SCAN+rVV10 of a compound with moments on an open d shell can be several times too narrow.", "r²SCAN+rVV10 can choose the wrong magnetic order, or give one to a crystal that really has none."], "caution": "Some of these results are doubtful; see the notes after them.", "structure": {"cell": {"a": 3.807, "b": 7.917, "c": 11.31, "alpha": 99.29, "beta": 97.78, "gamma": 91.88}, "sites": [["Cu", "1a", 0, 0, 0], ["C", "2i", 0.0601, 0.6605, 0.8576], ["C", "2i", 0.0787, 0.5326, 0.7607], ["C", "2i", 0.1336, 0.1565, 0.2717], ["C", "2i", 0.134, 0.2943, 0.3696], ["C", "2i", 0.4076, 0.0471, 0.4629], ["N", "2i", 0.0192, 0.4448, 0.3539], ["N", "2i", 0.0389, 0.1811, 0.1582], ["H", "2i", 0.1278, 0.6405, 0.9499], ["H", "2i", 0.1708, 0.4082, 0.7751], ["S", "2i", 0.2534, 0.9613, 0.3112], ["S", "2i", 0.2956, 0.2557, 0.5138], ["Cl", "2i", 0.3448, 0.1716, 0.9205]], "relaxed_in": "r²SCAN+rVV10", "starting_structure": "a measured one from the Crystallography Open Database"}, "values": {"conductivity_W_per_m_K": null}, "ground_state": {"method": "r²SCAN+rVV10", "program": "dft", "energy_above_hull_meV_per_atom": 293, "magnetic_order": "antiferromagnetic"}, "notes_on_the_results": {"notes": ["The conductivity isn't settled, since much of the heat would pass by tunnelling between modes, which this method overestimates in a crystal of weakly bound layers, chains or molecules.", "The solution itself came to 0.92 W/(m K), as a mean over directions. That and the figures below may be far off, and count as no values. The force constants were fitted to the forces in 70 randomly displaced supercells, without the long-range forces of Born charges, for which the crystal's gap in r²SCAN+rVV10 is too narrow.", "By direction, the solution came to 0.59 W/(m K) along a, 0.95 along b and 1.25 along c, and its principal values are 0.41, 0.87 and 1.48. The lowest lies 30° from a. The lowest isn't settled, since much of it is tunnelling between modes, which this method overestimates across weakly bound layers or chains. The middle principal value, 0.87, may be too high, since 51% of it is tunnelling between modes, which this method overestimates across weakly bound chains or molecules.", "The heat capacity is 1.61 MJ/(m³ K). In displacements as large as classical thermal motion's, the cubic forces are 12% of the harmonic ones. The strongest bonds set that figure, which says little of a loosely held atom. Over all the modes, most of which carry little heat, the phonons' widths are on average 5.9% of their frequencies, and would be 2.6% without four-phonon scattering. Four-phonon collisions make 26% of the scattering of those that carry the heat.", "Half of the heat is carried by phonons below 34 cm⁻¹, and nine tenths below 126, in a spectrum that reaches 3234 and whose widest gap runs from 1569 to 3152. Half is carried by free paths of over 6.3 nm, in modes that hold 0.81% of the heat capacity. Half is carried by phonons that are faster than 1.9 km/s, and half by those that live longer than 2.8 ps. These medians follow whichever modes still carry the heat, so more scattering can raise them.", "By frequency, in steps of 20 cm⁻¹ from zero, the shares of the heat are 17, 38, 14, 7, 7, 5, 3 and 3%, with 5% above 160. By branch, counted from the lowest at each wavevector, the first 6 carry 20, 24, 24, 5, 3 and 2%, and the other 69 together 22%.", "These are the 8 modes with the largest shares of the heat on this mesh of 325 wavevectors, each with its number of equivalent wavevectors, its frequency, speed and lifetime, and their joint share: branch 1 at q = (1/13, 0, 0), ×2, 14 cm⁻¹, 3.0 km/s, 19 ps, 4.9%; branch 3 at q = (0, 0, 1/5), ×2, 31 cm⁻¹, 4.6 km/s, 8.3 ps, 4.2%; branch 3 at q = (0, 1/5, 0), ×2, 33 cm⁻¹, 3.2 km/s, 8.6 ps, 3.3%; branch 3 at q = (1/13, 0, 0), ×2, 22 cm⁻¹, 3.9 km/s, 7.0 ps, 3.0%; branch 2 at q = (1/13, 1/5, 0), ×2, 25 cm⁻¹, 3.1 km/s, 8.4 ps, 2.2%; branch 3 at q = (1/13, 1/5, −1/5), ×2, 33 cm⁻¹, 4.1 km/s, 4.9 ps, 2.1%; branch 2 at q = (1/13, 0, 0), ×2, 16 cm⁻¹, 2.5 km/s, 12 ps, 2.1%; branch 1 at q = (0, 0, 1/5), ×2, 9 cm⁻¹, 1.6 km/s, 29 ps, 1.9%. The modes nearest Γ also stand for the longer waves that the mesh misses, so their shares, and those of the lowest frequencies, depend on the mesh. The four-phonon rates are sampled at random, so the lifetime and share of a mode that is scattered mostly that way can be far off.", "It would be 26% higher without four-phonon scattering, the same with one isotope of each element, and the same by relaxation times, which treat every collision as resisting the flow. Tunnelling between modes gives 50% of it, or 0.46 W/(m K), which is left out of the shares of the heat above. Our own correction for the longest sound waves, which phono3py's mesh samples poorly, gives 8% of the conductivity. In grains of 100 nm, whose walls scatter every phonon, it is 0.87 W/(m K), or 95% as much. That includes 0.46 W/(m K) of tunnelling, which was calculated again with the walls' scattering added to the modes' widths. Of the heat in those grains, tunnelling aside, half is carried below 40 cm⁻¹ and nine tenths below 133, and the lowest three branches carry 63%. Tunnelling isn't calculated again for the mean values without four-phonon scattering and with one isotope of each element, but is held at 0.46 W/(m K).", "By the fitted force constants, the lowest optical mode at Γ is 52 cm⁻¹, with 39% of its kinetic energy on S (29% on S2), 24% on Cu, 17% on Cl and 13% on C; and the lowest mode of the waves that double the cell, at q = (0, 1/2, 0), is 20 cm⁻¹, moving the atoms mostly along a, with 29% of its kinetic energy on S (19% on S1), 21% on Cu, 20% on C and 20% on Cl. Under 40 cm⁻¹ the fit can be off by tens of cm⁻¹, and can hide a weak instability. A mode can be low because its atoms are heavy, so these shares needn't show which atom is held most loosely.", "At 300 K its phonons are strongly damped. Heat then also shifts their frequencies, which is left out, and can change the value by a third or more. The widths and the four-phonon share may be too high, and the conductivity too low, since the crystal has stiff bonds, with phonons up to 3234 cm⁻¹, and where such bonds swing, as in a molecular ion, this method can overstate four-phonon scattering. Hydrogen's zero-point motion is large, and its effect on the force constants is left out. In our test, r²SCAN gave LiH 1.5 times its measured conductivity, and NaH 3 times a pressed pellet's.", "In its harmonic spectrum, by frozen waves, a mode at Γ or on the zone's boundary is too soft, beside the calculation's noise, to be sure of its frequency or that it's real."]}, "run_times": {"this_property": ["Drawing of randomly displaced supercells: 9 s on 4 vCPUs (Intel Xeon).", "r²SCAN+rVV10 single point, 74 runs (spin-polarised): from 74 s (150 atoms, 2×2×2 k-mesh) to 9.9 min (250 atoms, 16 k-points) on 16 vCPUs (AMD EPYC), summing to 4.4 h.", "phono3py and FourPhonon, phonon Boltzmann transport with three-phonon scattering and randomly sampled four-phonon processes, after a fit of force constants to given forces (25 atoms, 325 three-phonon q-points): 25 min on 16 vCPUs (AMD EPYC).", "Together these used 78 vCPU-hours."]}}